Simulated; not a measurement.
{"material": "Hf0.5Zr0.5O2 with La on 6.25% of the cation sites and compensating vacancies on 1.56% of the O sites, as a (111) film at -1% biaxial strain", "series": ["Hf0.5Zr0.5O2 with 2 X on cation sites and 1 anion vacancy, in a cell of 32 formula units, as a (111) film at -1% strain: the element X changes", "Hf0.5Zr0.5O2 with 2 La on cation sites and 1 anion vacancy, in a cell of 32 formula units, as a (111) film: the strain changes", "Fluorite oxides with 2 La on cation sites and 1 anion vacancy, in a cell of 32 formula units, as a (111) film at -1% strain: the host changes"], "method": "Plane-wave PAW DFT in our DFT code, with static nuclei, in a neutral periodic cell of 32 formula units, Hf15Zr15La2O63. Structures were searched with the learned potential PET-MAD, which also proposed the steps, and relaxed on r²SCAN+rVV10's forces at the k-point (¼, ¼, ¼). Values in r²SCAN, PBEsol and LDA are each relaxed again in that functional, on its own lattice, and HSE06's are single points on the r²SCAN+rVV10 structures. Energies, gaps and charges are taken on four k-points that include Γ, after a search for lower electronic states, which also tries spin in the main method, and in the others if the gap is narrow. A gap is between the last filled and the first empty level there, a defect's included. The smooth cutoff is centred at 570 eV, or 510 eV in HSE06. The film is a bulk cell with no surfaces, whose plane is held at this strain from the same composition's stress-free polar phase (positive is tensile). It can stretch and shear out of that plane. The polar phase's long axis is a, its polar and spacer layers alternate along b, and its polar axis is c. Space groups are those of the pure oxides. The starting state was tested for a plateau by relaxing its atoms further, towards 0.001 eV/Å, and then its cell if they moved, and any fall of over 0.5 meV per formula unit was kept. The reversed states and any minimum on a route weren't tested so. The cations are in one fixed quasi-random arrangement. Coordinations are Hoppe's effective ones, with their weighted bond lengths. The dopants' and vacancies' sites aren't searched again in the reversed state, so it can differ in energy. Uniform reversal is a climbing elastic band on which the rows of anions along c are held in step, as is the ions' net shift along a and b. The atoms are otherwise free. A barrier is its top over the starting state. That top wasn't tested for a second unstable direction, so a lower way may lie beside it. The polarisation is half the charge that a reversal moves along c, by Berry phases. Those phases, and the images' and the reversed state's energies, are at (¼, ¼, ¼). The steepest slope is the field along c at which the band's own path would run downhill throughout. Nothing is relaxed in a field, so it only estimates the intrinsic coercive field. Real films switch by nuclei and moving walls, at lower fields. The free path holds no atoms, and its barrier depends on the cell's size. It was searched with PET-MAD, on which its way between the saddles rests. The other methods have only the saddle that is highest in the main one.", "known_errors": ["The checks against measurements give mean differences, for r²SCAN+rVV10 unless another method is named. Our marks were set beforehand. A value's is in brackets, and changes between compositions or stresses have to be within 50% of their size, with 80% going the right way.", "The polarisation by the tetragonal route, against spontaneous ones inferred from Y-doped HfO2 films: 12% off on 3 values (mark 20%). This met our marks.", "That polarisation, against √3 times the remanent one of (111) HfO2 films with Ce, Y or Zr: 2.1 times as large on 5 values (mark 20%); the changes are 46% off; 2 of 2 go the right way. This missed our marks. A remanent value counts only the part of a film that is polar and switches.", "The steepest slope of a uniform reversal's energy against its polarisation, on the route where it's least, against the coercive fields along c of (111) HfO2 films with Ce, Y or Zr: 7.7 times as large on 5 values (mark 50%). This missed our marks. Films switch by nuclei and moving walls.", "Barriers have no measured values. Other dopants weren't checked, nor the effects of vacancies or strain.", "VASP's r²SCAN+rVV10 differs by 4% on 22 barriers (of 74 meV per formula unit on average).", "In undoped crystals, on 24 barriers (of 106 meV per formula unit on average), the differences from the RPA are 5% for r²SCAN+rVV10, 7% for r²SCAN, 5% for PBEsol, 9% for LDA and 12% for HSE06.", "The free path is searched twice, the second time harder, and the lower sound one is kept. ", "Our DFT code warns that the Berry phases' mesh is coarse, but 2×2×4 k-points changed 15 polarisations by 0.3% at most.", "Another quasi-random arrangement of the dopants changed 48 uniform barriers by 11% on average, and 37 meV per formula unit at most."], "starting_state": {"r²SCAN+rVV10": {"a_b_c_A": [5.254, 5.049, 5.1], "angles_deg": [89.1, 89.2, 89.3], "volume_per_cation_site_A3": 33.82, "by_element": {"La": {"coordination": 6.6, "bond_A": 2.387, "bader_charge_e": 2.14}, "Hf": {"coordination": 6.7, "bond_A": 2.126, "bader_charge_e": 2.72}, "Zr": {"coordination": 6.6, "bond_A": 2.135, "bader_charge_e": 2.68}, "O": {"coordination": 3.3, "bond_A": 2.135, "bader_charge_e": -1.35}}, "mean_anion_shifts_from_fluorite_A": {"tetragonal_along_a": 0.347, "polar_along_c": 0.282, "antipolar_along_c": 0.279}, "mean_stress_in_the_plane_GPa": -3.5}, "gap_eV": {"r²SCAN+rVV10": 3.95, "HSE06": 5.02}}, "uniform_reversal": {"by the tetragonal structure": {"motion": "The threefold oxygens go back through their fluorite sites, and the same layers end polar.", "barrier_meV_per_formula_unit": {"r²SCAN+rVV10": 67.7, "r²SCAN": 64.8, "PBEsol": 57.7, "LDA": 58.0, "HSE06": 60.2}, "polarisation_uC_per_cm2": {"r²SCAN+rVV10": 48.7, "r²SCAN": 46.9, "PBEsol": 48.9, "LDA": 50.2}, "steepest_slope_as_a_field_there_and_back_MV_per_cm": {"r²SCAN+rVV10": [8.9, 6.3], "r²SCAN": [8.0, 5.5], "PBEsol": [8.1, 10.6], "LDA": [9.6, 6.6]}, "reversed_state's_energy_meV_per_formula_unit": {"r²SCAN+rVV10": 49.6, "r²SCAN": 47.9, "PBEsol": 43.8, "LDA": 44.5}, "r²SCAN+rVV10": {"tetragonal_minimum": "a distorted one, in which only 42% of the Hf and Zr that could have eight bonds keep them", "polarisation_normal_to_the_film_uC_per_cm2": 28.6, "anions'_mean_travel_against_the_cations_A": 0.532, "effective_charge_of_an_anion_over_that_travel_e": -1.96, "images": {"charge_switched_uC_per_cm2": [0.0, 6.3, 13.5, 21.4, 28.7, 36.0, 42.7, 52.3, 64.9, 77.7, 83.6, 90.2, 97.3], "energy_meV_per_formula_unit": [0.0, 6.4, 19.7, 31.0, 35.5, 30.5, 25.3, 33.7, 53.9, 67.7, 63.7, 55.1, 49.6], "largest_force_left_eV_per_A": 0.04}}, "top": {"r²SCAN+rVV10": {"a_b_c_A": [5.259, 5.085, 5.095], "angles_deg": [88.8, 89.2, 88.9], "volume_per_cation_site_A3": 34.05, "by_element": {"La": {"coordination": 6.9, "bond_A": 2.377, "bader_charge_e": 2.13}, "Hf": {"coordination": 6.3, "bond_A": 2.117, "bader_charge_e": 2.72}, "Zr": {"coordination": 6.4, "bond_A": 2.134, "bader_charge_e": 2.69}, "O": {"coordination": 3.2, "bond_A": 2.134, "bader_charge_e": -1.36}}, "mean_anion_shifts_from_fluorite_A": {"tetragonal_along_a": 0.306, "polar_along_c": -0.139, "antipolar_along_c": -0.114}, "mean_stress_in_the_plane_GPa": -3.3}, "gap_eV": {"r²SCAN+rVV10": 4.02, "HSE06": 5.11}}}, "with the layers changing roles": {"motion": "The spacer layers turn polar as the polar ones turn into spacers. Halfway is the Pbcn structure, or the tetragonal one where the antipolar shift vanishes.", "barrier_meV_per_formula_unit": {"r²SCAN+rVV10": 54.3, "r²SCAN": 53.4, "PBEsol": 49.0, "LDA": 46.2, "HSE06": 47.4}, "polarisation_uC_per_cm2": {"r²SCAN+rVV10": 50.2, "r²SCAN": 46.8, "PBEsol": 49.0, "LDA": 50.8}, "steepest_slope_as_a_field_there_and_back_MV_per_cm": {"r²SCAN+rVV10": [8.7, 5.4], "r²SCAN": [8.6, 5.2], "PBEsol": [7.9, 5.6], "LDA": [7.5, 4.6]}, "reversed_state's_energy_meV_per_formula_unit": {"r²SCAN+rVV10": 32.2, "r²SCAN": 30.5, "PBEsol": 29.5, "LDA": 31.5}, "antipolar_shift_near_halfway_A": {"r²SCAN+rVV10": 0.04, "r²SCAN": 0.06, "PBEsol": 0.04, "LDA": 0.03}, "r²SCAN+rVV10": {"polarisation_normal_to_the_film_uC_per_cm2": 29.5, "anions'_mean_travel_against_the_cations_A": 0.549, "effective_charge_of_an_anion_over_that_travel_e": -1.96, "images": {"charge_switched_uC_per_cm2": [0.0, 3.3, 6.9, 10.9, 15.4, 20.1, 24.9, 30.2, 35.6, 41.6, 49.2, 56.8, 62.7, 68.5, 73.6, 76.3, 80.8, 85.2, 88.8, 92.4, 96.4, 100.3], "energy_meV_per_formula_unit": [0.0, 1.9, 6.8, 13.9, 22.1, 29.5, 35.7, 40.2, 42.5, 43.4, 45.0, 49.1, 52.9, 54.3, 53.1, 51.9, 48.6, 45.2, 41.6, 37.4, 33.7, 32.2], "largest_force_left_eV_per_A": 0.07}}, "top": {"r²SCAN+rVV10": {"a_b_c_A": [5.224, 5.097, 5.1], "angles_deg": [88.6, 89.6, 89.2], "volume_per_cation_site_A3": 33.94, "by_element": {"La": {"coordination": 7.4, "bond_A": 2.405, "bader_charge_e": 2.14}, "Hf": {"coordination": 6.4, "bond_A": 2.124, "bader_charge_e": 2.73}, "Zr": {"coordination": 6.4, "bond_A": 2.134, "bader_charge_e": 2.69}, "O": {"coordination": 3.2, "bond_A": 2.137, "bader_charge_e": -1.36}}, "mean_anion_shifts_from_fluorite_A": {"tetragonal_along_a": 0.288, "polar_along_c": -0.086, "antipolar_along_c": 0.102}, "mean_stress_in_the_plane_GPa": -3.1}, "gap_eV": {"r²SCAN+rVV10": 4.27, "HSE06": 5.41}}}, "across the cation planes": {"motion": "The threefold oxygens go on through a plane of cations, by the Pbcm structure. That moves charge the opposite way to the other two routes.", "barrier_meV_per_formula_unit": {"r²SCAN+rVV10": 131.8, "r²SCAN": 142.9, "PBEsol": 133.9, "LDA": 131.5, "HSE06": 158.9}, "polarisation_uC_per_cm2": {"r²SCAN+rVV10": 64.2, "r²SCAN": 65.6, "PBEsol": 64.7, "LDA": 64.4}, "steepest_slope_as_a_field_there_and_back_MV_per_cm": {"r²SCAN+rVV10": [15.8, 15.2], "r²SCAN": [16.6, 16.0], "PBEsol": [16.3, 15.7], "LDA": [16.7, 16.0]}, "reversed_state's_energy_meV_per_formula_unit": {"r²SCAN+rVV10": 8.3, "r²SCAN": 9.2, "PBEsol": 8.3, "LDA": 7.7}, "r²SCAN+rVV10": {"polarisation_normal_to_the_film_uC_per_cm2": 37.8, "anions'_mean_travel_against_the_cations_A": 0.676, "effective_charge_of_an_anion_over_that_travel_e": -2.03, "images": {"charge_switched_uC_per_cm2": [0.0, 6.7, 16.0, 28.5, 45.5, 64.8, 82.2, 97.8, 111.1, 121.3, 128.3], "energy_meV_per_formula_unit": [0.0, 7.0, 35.2, 73.9, 113.9, 131.8, 118.4, 83.5, 41.7, 15.3, 8.3], "largest_force_left_eV_per_A": 0.04}}, "top": {"r²SCAN+rVV10": {"a_b_c_A": [5.287, 5.0, 5.038], "angles_deg": [90.4, 89.5, 89.5], "volume_per_cation_site_A3": 33.29, "by_element": {"La": {"coordination": 6.7, "bond_A": 2.412, "bader_charge_e": 2.13}, "Hf": {"coordination": 6.2, "bond_A": 2.11, "bader_charge_e": 2.71}, "Zr": {"coordination": 6.1, "bond_A": 2.125, "bader_charge_e": 2.67}, "O": {"coordination": 3.0, "bond_A": 2.113, "bader_charge_e": -1.35}}, "mean_anion_shifts_from_fluorite_A": {"tetragonal_along_a": 0.356, "polar_along_c": 0.618, "antipolar_along_c": 0.617}, "mean_stress_in_the_plane_GPa": -2.1}, "gap_eV": {"r²SCAN+rVV10": 3.99, "HSE06": 5.02}}}}, "easiest_uniform_route": {"r²SCAN+rVV10": "with the layers changing roles", "r²SCAN": "with the layers changing roles", "PBEsol": "with the layers changing roles", "LDA": "with the layers changing roles", "HSE06": "with the layers changing roles"}, "lowest_free_path_found": {"search": "PET-MAD relaxed 14 paths, towards 3 reversed states. The one that was kept, by its r²SCAN+rVV10 top, began as the route across the cation planes, taken by single rows of oxygen. It has 7 high summits in PET-MAD, of which r²SCAN+rVV10 refined 3.", "barrier_meV_per_formula_unit": {"r²SCAN+rVV10": 35.6, "r²SCAN": 41.8, "PBEsol": 38.1, "LDA": 35.7, "HSE06": 48.5}, "PET-MAD": {"deepest_well_on_the_way_under_both_polar_states_meV_per_formula_unit": 7}, "r²SCAN+rVV10": {"barrier_eV_per_cell": 1.14, "barrier_over_the_lowest_uniform_one": 0.66, "rows_of_oxygen_at_the_top": {"under a fifth of the way": 4, "on their way": 4, "over four fifths of the way": 0}}, "top": {"r²SCAN+rVV10": {"a_b_c_A": [5.259, 5.023, 5.082], "angles_deg": [89.6, 89.4, 89.6], "volume_per_cation_site_A3": 33.56, "by_element": {"La": {"coordination": 6.2, "bond_A": 2.39, "bader_charge_e": 2.13}, "Hf": {"coordination": 6.7, "bond_A": 2.127, "bader_charge_e": 2.72}, "Zr": {"coordination": 6.5, "bond_A": 2.136, "bader_charge_e": 2.67}, "O": {"coordination": 3.3, "bond_A": 2.133, "bader_charge_e": -1.35}}, "mean_anion_shifts_from_fluorite_A": {"tetragonal_along_a": 0.355, "polar_along_c": 0.478, "antipolar_along_c": 0.483}, "mean_stress_in_the_plane_GPa": -2.2}, "gap_eV": {"r²SCAN+rVV10": 4.12, "HSE06": 5.18}}}, "changes": {"from": "Hf0.5Zr0.5O2 with La on 6.25% of the cation sites and compensating vacancies on 1.56% of the O sites, as a (111) film at 0% biaxial strain", "the barrier to uniform reversal by the tetragonal structure, in meV per formula unit": {"r²SCAN+rVV10": 8.1, "r²SCAN": 8.2, "PBEsol": 5.2, "LDA": 4.7, "HSE06": 6.6, "methods_agree_on_the_sign": "yes"}, "the barrier to uniform reversal across the cation planes, in meV per formula unit": {"r²SCAN+rVV10": -5.5, "r²SCAN": -4.8, "PBEsol": -4.5, "LDA": -5.5, "HSE06": -4.9, "methods_agree_on_the_sign": "yes"}, "the barrier on the lowest free path found, in meV per formula unit": {"r²SCAN+rVV10": -5.1, "r²SCAN": -4.8, "PBEsol": -4.2, "LDA": -4.7, "HSE06": -4.6, "methods_agree_on_the_sign": "yes"}, "the polarisation that reverses by the tetragonal structure, in μC/cm²": {"r²SCAN+rVV10": 1.4, "r²SCAN": 1.4, "PBEsol": 1.1, "LDA": 0.7, "methods_agree_on_the_sign": "yes"}, "the polarisation that reverses across the cation planes, in μC/cm²": {"r²SCAN+rVV10": -1.2, "r²SCAN": -1.1, "PBEsol": -1.0, "LDA": -1.0, "methods_agree_on_the_sign": "yes"}}, "r²SCAN+rVV10_structure_at_the_top_with_the_layers_changing_roles": {"cell_A": [[10.447, 0.163, 0.085], [-0.01, 10.193, 0.085], [-0.01, 0.163, 10.199]], "fractional_positions": {"La": "0.9979 0.9924 0.0240; 0.2582 0.4946 0.2629", "Hf": "0.0058 0.0007 0.5239; 0.9952 0.2589 0.7732; 0.0158 0.4941 0.5231; 0.9870 0.7522 0.2775; 0.2646 0.2607 0.5306; 0.2613 0.7553 0.5254; 0.4936 0.2425 0.2806; 0.4935 0.2598 0.7781; 0.4978 0.5227 0.0063; 0.5074 0.5015 0.5257; 0.4968 0.7622 0.2805; 0.7453 0.9955 0.7758; 0.7559 0.2452 0.0139; 0.7606 0.2587 0.5292; 0.7515 0.7492 0.0198", "Zr": "0.9855 0.2538 0.2768; 0.0011 0.5040 0.0179; 0.9955 0.7508 0.7657; 0.2404 0.0011 0.2826; 0.2452 0.9954 0.7690; 0.2406 0.2322 0.0039; 0.2445 0.5005 0.7798; 0.2595 0.7649 0.0333; 0.4993 0.0100 0.0260; 0.5096 0.9993 0.5288; 0.4922 0.7613 0.7751; 0.7445 0.0073 0.2746; 0.7450 0.5067 0.2780; 0.7476 0.4993 0.7768; 0.7607 0.7570 0.5257", "O": "0.1530 0.1184 0.1378; 0.0826 0.1099 0.3737; 0.1691 0.1094 0.6193; 0.1159 0.1318 0.8752; 0.0914 0.3644 0.1438; 0.1397 0.3593 0.4099; 0.1132 0.3702 0.6547; 0.1420 0.3755 0.9000; 0.1564 0.6107 0.1008; 0.0902 0.6199 0.3847; 0.1671 0.6145 0.6281; 0.0892 0.6091 0.8660; 0.1187 0.8529 0.1635; 0.1493 0.8748 0.4093; 0.1063 0.8727 0.6496; 0.1492 0.8637 0.8899; 0.3951 0.1589 0.1275; 0.3407 0.1429 0.3820; 0.4189 0.1428 0.6352; 0.3568 0.1278 0.8795; 0.4053 0.3734 0.4116; 0.3600 0.3882 0.6522; 0.3889 0.3804 0.9040; 0.4105 0.6583 0.1283; 0.3527 0.6506 0.3876; 0.4180 0.6414 0.6334; 0.3533 0.6324 0.8864; 0.3561 0.9021 0.1480; 0.4000 0.8915 0.3996; 0.3590 0.8833 0.6478; 0.3956 0.8834 0.9010; 0.6383 0.1442 0.1432; 0.5938 0.1055 0.3844; 0.6681 0.1138 0.6308; 0.6062 0.1347 0.8886; 0.4793 0.4016 0.1586; 0.6509 0.3589 0.3817; 0.6091 0.3669 0.6452; 0.6392 0.3863 0.9091; 0.6539 0.6095 0.1267; 0.5920 0.6125 0.3804; 0.6663 0.6102 0.6281; 0.6082 0.6382 0.8813; 0.6000 0.8836 0.1503; 0.6478 0.8651 0.3969; 0.6114 0.8701 0.6522; 0.6400 0.8864 0.9055; 0.8809 0.1384 0.1495; 0.8389 0.1362 0.3956; 0.9201 0.1464 0.6327; 0.8508 0.1288 0.8811; 0.8243 0.3817 0.1447; 0.8958 0.3899 0.4006; 0.8612 0.3869 0.6512; 0.8930 0.3700 0.9014; 0.9069 0.6370 0.1323; 0.8379 0.6454 0.3760; 0.9160 0.6416 0.6215; 0.8485 0.6207 0.8880; 0.8412 0.8703 0.1556; 0.8997 0.8863 0.3980; 0.8567 0.8912 0.6430; 0.8795 0.8611 0.8871"}}, "run_times": ["tighter r²SCAN+rVV10 relaxations of the phases in our DFT code, 6 runs (95 atoms): 63 to 548 s each on 8 vCPUs (AMD EPYC, Intel Xeon).", "one route's r²SCAN+rVV10 relaxations and elastic bands in our DFT code, with starts and steps from PET-MAD, 4 runs (95 atoms): 652 to 3,043 s each on 8 vCPUs (AMD EPYC, Intel Xeon).", "a search for paths with PET-MAD, and its r²SCAN+rVV10 saddles in our DFT code, 2 runs (95 atoms): 1,060 to 3,120 s each on 16 vCPUs (Intel Xeon).", "r²SCAN+rVV10 single points in our DFT code, with a search for lower electronic states and Bader charges (95 atoms): 1,997 s on 8 vCPUs (Intel Xeon).", "the phases, bands and saddle relaxed again in r²SCAN, in our DFT code, with steps from PET-MAD, 2 runs (95 atoms): 103 to 2,764 s each on 8 vCPUs (Intel Xeon).", "tighter r²SCAN relaxations of the phases in our DFT code, 2 runs (95 atoms): 87 to 270 s each on 8 vCPUs (AMD EPYC, Intel Xeon).", "r²SCAN single points in our DFT code, with a search for lower electronic states (95 atoms): 988 s on 8 vCPUs (Intel Xeon).", "the phases, bands and saddle relaxed again in PBEsol, in our DFT code, with steps from PET-MAD, 2 runs (95 atoms): 699 to 2,557 s each on 8 vCPUs (AMD EPYC, Intel Xeon).", "tighter PBEsol relaxations of the phases in our DFT code, 2 runs (95 atoms): 35 to 180 s each on 8 vCPUs (AMD EPYC).", "PBEsol single points in our DFT code, with a search for lower electronic states (95 atoms): 137 s on 8 vCPUs (AMD EPYC).", "the phases, bands and saddle relaxed again in LDA, in our DFT code, with steps from PET-MAD, 2 runs (95 atoms): 98 to 3,400 s each on 8 vCPUs (AMD EPYC, Intel Xeon).", "tighter LDA relaxations of the phases in our DFT code, 2 runs (95 atoms): 32 to 161 s each on 8 vCPUs (AMD EPYC, Intel Xeon).", "LDA single points in our DFT code, with a search for lower electronic states (95 atoms): 135 s on 8 vCPUs (AMD EPYC).", "HSE06 single points in our DFT code, with a search for lower electronic states, 2 runs (95 atoms): 67 to 76 s each on one H100.", "r²SCAN+rVV10 single points in our DFT code, with a search for lower electronic states and Berry phases (95 atoms): 5,505 s on 8 vCPUs (Intel Xeon).", "r²SCAN single points in our DFT code, with a search for lower electronic states and Berry phases (95 atoms): 2,156 s on 8 vCPUs (AMD EPYC).", "PBEsol single points in our DFT code, with a search for lower electronic states and Berry phases (95 atoms): 979 s on 8 vCPUs (AMD EPYC 9755).", "LDA single points in our DFT code, with a search for lower electronic states and Berry phases (95 atoms): 540 s on 8 vCPUs (AMD EPYC)."]}